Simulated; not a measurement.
{"formula": "SrAgP", "space_group": "P6_3/mmc", "property": "surface energy and band edges", "of": {"face": "(1 0 -1 2)", "termination": "AgP, with 2 Sr at 0.47 Å beneath it as cut"}, "method": {"name": "r²SCAN on a slab, with HSE06 for the band edges that are marked so", "program": "dft", "known_error": "In our tests on ten faces, ionisation energies were on average 0.4 eV off in HSE06 and 0.8 in r²SCAN, and up to 1.1 and 1.7 too low (MgO), and seven faces' affinities 0.3 and 0.4 eV off on average, and up to 0.9 and 1.2; the surface energy is untested."}, "notes": ["Those differ slightly, which adds to the error of any difference between the runs, and can by itself fail a check.", "The band edges are the crystal's own, and leave out the face's states in the gap.", "The slab is bare and stoichiometric. A learned potential (PET-OMat) chose its cut and starting positions, from which r²SCAN relaxed it, with its middle held. A reconstruction may have been missed."], "values": {"surface_energy_J_per_m2": 0.78, "ionisation_energy_eV": 2.96, "electron_affinity_eV": 2.37, "ionisation_energy_hse06_eV": 3.11, "electron_affinity_hse06_eV": 2.22, "gap_at_face_eV": 0.25, "empty_surface_states_below_conduction_bottom_eV": 0.34, "tensile_surface_stress_averaged_over_directions_N_per_m": 0.0, "outer_atoms_move_out_from_slab_middle_A": {"Ag": -0.1, "P": -0.23}}, "structure": {"cell": {"a": 4.407, "c": 8.321}, "sites": [["Sr", "2a", 0, 0, 0], ["Ag", "2c", "1/3", "2/3", 0.25], ["P", "2d", "1/3", "2/3", 0.75]], "relaxed_in": "r²SCAN", "starting_structure": "a measured one from the Crystallography Open Database", "slab": {"atoms": 42, "thickness_A": 19.7, "surface_cell": {"a": 4.41, "b": 11.29, "gamma": 90.0}}}, "ground_state": {"method": "r²SCAN", "program": "dft", "energy_above_hull_meV_per_atom": 0, "magnetic_order": "none"}, "notes_on_the_results": {"notes": ["The cut breaks 12.1 Sr–P (3.29 Å) and 4.0 Ag–P (2.54 Å) bonds per nm², besides 12.1 Sr–Ag (3.29 Å) contacts, for the two new faces together.", "The remaining notes are on the crystal's structure and ground state.", "At its size, the gap in r²SCAN is typically 20 to 40% too narrow, by our tests, and can be under half the real one."]}, "run_times": {"this_property": ["The learned potential PET-OMat, first guess at the structure, which DFT may not use (6 atoms): 21 s on 4 vCPUs (AMD EPYC).", "The learned potential PET-OMat, screening and relaxations of candidate slabs, 3 runs (at most 128 atoms): from 26 s (1 face) to 3.5 min (13 faces) on 16 vCPUs (AMD EPYC), summing to 5.0 min.", "r²SCAN relaxation in a fixed cell, 7 runs (cell with vacuum): from 19 s (24 atoms, 15 k-points, 5 steps) to 90 s (84 atoms, 9 k-points, 4 steps) on 16 vCPUs (AMD EPYC), summing to 5.5 min.", "r²SCAN single point, 6 runs: from 15 s (30 atoms, 21 k-points, cell with vacuum) to 76 s (84 atoms, 12 k-points, cell with vacuum) on 16 vCPUs (AMD EPYC), summing to 3.6 min.", "r²SCAN single point, 4 runs: from 15 s (6 atoms, 252 k-points) to 39 s (30 atoms, 8 k-points, cell with vacuum) on 4 vCPUs (AMD EPYC), summing to 95 s.", "r²SCAN single point with band energies, 2 runs (cell with vacuum): 51 s (42 atoms, 21 k-points, bands at 21 k-points) and 2.7 min (84 atoms, 12 k-points, bands at 17 k-points) on 16 vCPUs (AMD EPYC).", "r²SCAN single point with band energies, 2 runs (6 atoms, bands at 1 k-point): 7 s (144 k-points) and 7 s (196 k-points) on 4 vCPUs (AMD EPYC).", "HSE06 single point with band energies (6 atoms, 144 k-points, bands at 1 k-point): 11 s on 16 vCPUs (AMD EPYC).", "HSE06 single point, 2 runs (cell with vacuum): 7.4 min (24 atoms, 15 k-points) and 21 min (30 atoms, 8 k-points) on 16 vCPUs (AMD EPYC).", "HSE06 single point (60 atoms, 4 k-points, cell with vacuum): 87 min on 32 vCPUs (AMD EPYC).", "r²SCAN single point, 2 runs (cell with vacuum): 31 s (24 atoms, 28 k-points) and 2.1 min (36 atoms, 104 k-points) on 16 vCPUs (AMD EPYC).", "r²SCAN single point (24 atoms, 15 k-points, cell with vacuum): 44 s on 4 vCPUs (AMD EPYC).", "Together these used 60 vCPU-hours.", "These runs were for 3 cuts of its faces together."]}}